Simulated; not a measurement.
{"formula": "Rb2FeF5", "space_group": "Pnma", "property": "effective masses", "method": {"name": "r²SCAN+U without spin–orbit coupling or phonons, as the bare bands' conductivity masses, averaged over each edge's carriers at 300 K", "program": "The DFT code and BoltzTraP2 26.3.1"}, "notes": ["A carrier's mass is the harmonic mean over directions.", "The distance to the next band is the least at one k-point, among the states within 0.1 eV of the edge.", "The moments are held in their order, which a real crystal may have lost at 300 K. Another order, even of nearly the same energy, can halve or double a heavy mass.", "Values are capped at 50 mₑ. A heavier mass is only rough, and the interpolation's noise can make it far too light.", "These masses can depend strongly on the U, and with the same U two codes differed by a quarter in one of our tests. Real carriers in such a crystal may hop as small polarons, which are left out.", "Coordinates of k are in the reciprocal axes of the conventional cell.", "The remaining notes are on the crystal's structure and ground state.", "In our tests on five chlorides and bromides, the gap in r²SCAN with a U was up to 1.5 eV too narrow. We have tested no fluoride, whose gap may be several eV too narrow.", "r²SCAN+U can choose the wrong magnetic order, or give one to a crystal that really has none."], "caution": "Some of these results are doubtful; see the notes after them.", "structure": {"cell": {"a": 7.529, "b": 5.816, "c": 12}, "sites": [["Rb", "4c", 0.0146, 0.25, 0.2231], ["Rb", "4c", 0.3452, 0.25, 0.9156], ["Fe", "4c", 0.336, 0.25, 0.564], ["F", "4a", 0, 0, 0], ["F", "4c", 0.2179, 0.25, 0.4207], ["F", "4c", 0.486, 0.25, 0.691], ["F", "8d", 0.1886, 0.0106, 0.6183]], "relaxed_in": "r²SCAN+U (U = 2.5 eV on Fe)", "starting_structure": "a measured one from the Crystallography Open Database"}, "values": {"electron_mass_mₑ": "over 50", "electron_masses_by_direction_mₑ": {"along b": 22, "along a": "over 50", "along c": "over 50"}, "electron_density_of_states_mass_mₑ": 28, "effective_density_of_conduction_states_at_300_K_per_cm3": 3.7e+21, "conduction_bottom_at": "zone-boundary point k = (0.5, 0, 0)", "distance_to_the_next_conduction_band_of_its_spin_eV": 0.0, "hole_mass_mₑ": "over 50", "hole_masses_by_direction_mₑ": {"along b": 25, "along c": "over 50", "along a": "over 50"}, "hole_density_of_states_mass_mₑ": 28, "effective_density_of_valence_states_at_300_K_per_cm3": 3.7e+21, "valence_top_at": "zone-boundary point k = (0, 0.5, 0.5)", "distance_to_the_next_valence_band_of_its_spin_eV": 0.0}, "ground_state": {"method": "r²SCAN+U", "program": "dft", "energy_above_hull_meV_per_atom": 0, "magnetic_order": "antiferromagnetic"}, "notes_on_the_results": {"notes": ["Electrons, whose edge lies at the zone-boundary point k = (0.5, 0, 0): 22.2 mₑ along b, 27000 along a and 28000 along c, with a harmonic mean of 66. Their density-of-states mass, with all bands and valleys, is 27.7 mₑ. Two bands of one spin meet at the edge.", "Holes, whose edge lies at the zone-boundary point k = (0, 0.5, 0.5): 24.6 mₑ along b, 160 along c and 1100 along a, with a harmonic mean of 63. Their density-of-states mass, with all bands and valleys, is 27.8 mₑ. Two bands of one spin meet at the edge."], "on_the_method": {"known_error": "We have no test on magnets or on bands as narrow as its electrons' and holes', whose masses depend strongly on the functional and the U, and whose real carriers often hop as small polarons."}}, "run_times": {"this_property": ["r²SCAN+U single point with band energies, 5 runs (32 atoms, 105 k-points, spin-polarised): from 51 s (bands at 1 k-point) to 5.1 min (bands at 320 k-points) on 16 vCPUs (AMD EPYC), summing to 13 min.", "BoltzTraP2, band interpolation and Boltzmann transport (32 atoms, 20 bands, 44 irreducible k-points): 6 s on 4 vCPUs (AMD EPYC).", "Together these used 3.6 vCPU-hours."]}}